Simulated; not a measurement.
{"formula": "SrB4O7", "space_group": "Pmn2_1", "property": "elastic stiffness", "method": {"name": "r²SCAN, from the stresses under strains of about 1% with the atoms relaxed, at 0 K", "program": "dft", "known_error": "In our tests of r²SCAN on semiconductors and insulators without moments, the bulk modulus was typically 6% from the measured one (167 crystals), and the shear modulus 4%, mostly too high (57)."}, "notes": ["The constants are the independent ones, in Voigt's notation, with x along a and y in the plane of a and b.", "The first three moduli are a polycrystal's, as Hill's means of Reuss's and Voigt's bounds, and they give the sound speeds and the Debye temperature. The hydrostatic bulk modulus is a single crystal's, in the limit of zero pressure. The minimum conductivity is Cahill's estimate of what vibrations alone would carry in the same solid fully disordered, at high temperature, and isn't the crystal's.", "An elastically stable crystal can still have unstable vibrations.", "The remaining notes are on the crystal's structure and ground state.", "The gap in r²SCAN is typically 20 to 30% too narrow, by our tests."], "structure": {"cell": {"a": 10.719, "b": 4.429, "c": 4.238}, "sites": [["Sr", "2a", 0, 0.2115, 0], ["B", "4b", 0.1217, 0.674, 0.4704], ["B", "4b", 0.249, 0.8218, 0.9952], ["O", "2a", 0, 0.7723, 0.5761], ["O", "4b", 0.1355, 0.7264, 0.1342], ["O", "4b", 0.1414, 0.357, 0.5418], ["O", "4b", 0.2223, 0.868, 0.6381]], "relaxed_in": "r²SCAN", "starting_structure": "a measured one from the Crystallography Open Database"}, "values": {"bulk_modulus_GPa": 160, "shear_modulus_GPa": 131, "young_modulus_GPa": 310, "poisson_ratio": 0.18, "elastically_stable": true, "elastic_constants_GPa": {"C11": 305, "C12": 84.0, "C13": 66.3, "C22": 351, "C23": 55.7, "C33": 376, "C44": 118, "C55": 136, "C66": 131}, "density_g_per_cm3": 4.01, "hydrostatic_bulk_modulus_GPa": 160, "bulk_modulus_bounds_GPa": [160, 160], "shear_modulus_bounds_GPa": [131, 132], "universal_anisotropy_index": 0.06, "bulk_over_shear_modulus": 1.22, "young_moduli_along_x_y_z_GPa": [277, 324, 357], "linear_compressibilities_along_x_y_z_per_TPa": [2.31, 1.98, 1.96], "longitudinal_sound_speed_km_per_s": 9.15, "transverse_sound_speed_km_per_s": 5.73, "mean_sound_speed_km_per_s": 6.31, "debye_temperature_K": 924, "minimum_lattice_thermal_conductivity_W_per_m_K": 2.8}, "measured": ["Measured: density 4 g/cm³.", "Measured: density 4.01 g/cm³ (orthorhombic, single crystal)."], "ground_state": {"method": "r²SCAN", "program": "dft", "energy_above_hull_meV_per_atom": 0, "magnetic_order": "none"}, "run_times": {"this_property": ["r²SCAN relaxation in a fixed cell for the elastic constants, 7 runs (24 atoms, 100 k-points): from 9 s (2 steps) to 85 s (7 steps) on 16 vCPUs, summing to 4.7 min."]}}